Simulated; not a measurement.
{"material": "amorphous P₂Si₂O₉ on Si", "family": "amorphous insulators on silicon, germanium and other cubic channels", "design": {"channel": "Si", "host": "P", "guest": "Si", "share": 0.5, "nitrogen": 0}, "what": "one periodic stack of amorphous P₂Si₂O₉ and Si(001), with two interfaces", "formula": "O106P20Si108", "method": "A stack is periodic, with two abrupt interfaces on Si(001), and has no native oxide, interlayer, hydrogen or fixed charge. The insulator has just enough extra anions to take the electrons of the faces' cut bonds. The insulator was melted and quenched between the faces by the learned potential PET-MAD, with every mass set to 25 u, under restraints that keep the channel whole, its back bonds free of anions, the anions apart and the film unpolarised. Then r²SCAN relaxed it for up to about eight steps at one k-point, with the channel's inner planes held, and lined up the two sides by the potentials at their atoms. The insulator's edges are medians over 6 cells of the glass alone, which PET-MAD quenched and r²SCAN relaxed. They are from PBE0 with 1/ε∞ of exact exchange, in one snapshot of PET-MAD's zero-point and 300 K vibrations. The channel's edges are HSE06's at r²SCAN's lattice, with the valence edge raised as spin–orbit coupling raises r²SCAN's. The code is our DFT code, but for the channel's lattice and spin–orbit shift and the glass's ε∞, which are VASP's.", "check_against_measurements": {"summary": "This method failed its check, against internal photoemission from one group on 12 channels and photoemission from seven groups on silicon. Between channels, a change in the insulator's conduction edge over the channel's valence edge was 0.68 eV off (root mean square), where 0.5 was allowed and predicting no change gives 0.70. A change of insulator was 0.69 eV off for electrons, against 0.64, and 0.87 for holes, against 0.92. Without silica, both were about twice as far off as predicting no change. Against internal photoemission, the conduction edges of insulators other than silica lay 0.5 eV too low on silicon, on average, and 0.5 eV too high on germanium. Barriers for holes were 0.7 eV too high on average, and Al₂O₃'s and HfO₂'s on silicon 0.9 to 2.3 eV too high. Nine of the alloy channels weren't compared, SiGe among them. The channel's gap, which the barrier for electrons subtracts, is unchecked, as are the density, the permittivity and the bonds.", "properties": {}}, "caveats": ["The potential feels no long-range field, and it sets where the ions near the interface end up, and so the interface's dipole. Melting eight pairs again in r²SCAN moved their mean barriers by up to 0.7 eV, and the standard errors leave that out.", "A stack has a gap if r²SCAN gives it over 0.3 eV at its one k-point. The others are averaged in, and the mean is unsound if they are the majority.", "By our own rule, a cell is partly crystallised if its cations' strongest Bragg peak is over half a perfect crystal's. Glassy ones have 0.15 to 0.4 of it, and some lie between.", "The hybrid's gaps of these glasses can miss those of real films by about 2 eV either way. Silica's is 9.9 eV against a measured 8.9 (Afanas'ev and Stesmans, 2000)."], "against_photoemission": "This very pair wasn't compared. In the check's Si₀.₆Hf₀.₄O₂ on Si, the insulator's conduction edge over the channel's valence edge is 0.28 eV above one group's measured value, and the barrier for holes is 1.22 eV above one group's measured value. In the check's SiO₂ on Si, the insulator's conduction edge over the channel's valence edge is 0.11 eV below the median of 3 series of measurements (whose values span 0.2 eV), and the barrier for holes is 1.13 eV above the median of 5 series of measurements (whose values span 0.5 eV). This design may miss by another amount.", "this_stack": {"electron_barrier_ev": 3.795, "hole_barrier_ev": 4.287, "r2scan_gap_at_one_k_point_ev": 0.284}, "mean_of_all_stacks": {"electron_barrier_ev": 2.805, "hole_barrier_ev": 5.279, "percent_with_a_gap": 60.0}, "partly_crystallised": false, "strongest_bragg_peak_of_the_cations": 0.319, "mean_atom_of_the_channel_faces": {"bonds_to_insulator_anions": 2.125, "bonds_to_insulator_cations": 0.0, "bonds_along_the_face": 0.0, "share_with_under_four_bonds": 0.0}, "largest_force_left_ev_angstrom": 0.085, "quench_ps": 13.8, "structure_from_learned_potential": {"lattice_angstrom": [[10.88, 0.0, 0.0], [0.0, 10.88, 0.0], [0.0, 0.0, 35.199]], "sites_fractional": [["Si", 0.9485, 0.0455, 0.403], ["Si", 0.2014, 0.2042, 0.3956], ["Si", 0.9892, 0.4802, 0.3865], ["Si", 0.2709, 0.7615, 0.3868], ["Si", 0.4692, 0.9694, 0.3892], ["Si", 0.7703, 0.2907, 0.3811], ["Si", 0.5086, 0.499, 0.3837], ["Si", 0.802, 0.7942, 0.391], ["Si", 0.128, 0.3631, 0.3508], ["Si", 0.365, 0.1215, 0.3531], ["Si", 0.1395, 0.8569, 0.3435], ["Si", 0.3823, 0.6284, 0.3471], ["Si", 0.6246, 0.3814, 0.343], ["Si", 0.8701, 0.1327, 0.3473], ["Si", 0.6309, 0.8758, 0.3529], ["Si", 0.8828, 0.6328, 0.3512], ["Si", 0.0024, 0.2506, 0.3092], ["Si", 0.2505, 0.0018, 0.3098], ["Si", 0.9993, 0.7484, 0.3085], ["Si", 0.2509, 0.4973, 0.3113], ["Si", 0.4936, 0.2449, 0.3108], ["Si", 0.7463, 0.0008, 0.3105], ["Si", 0.5081, 0.7536, 0.31], ["Si", 0.7557, 0.5097, 0.3092], ["Si", 0.125, 0.125, 0.2705], ["Si", 0.375, 0.375, 0.2705], ["Si", 0.125, 0.625, 0.2705], ["Si", 0.375, 0.875, 0.2705], ["Si", 0.625, 0.125, 0.2705], ["Si", 0.875, 0.375, 0.2705], ["Si", 0.625, 0.625, 0.2705], ["Si", 0.875, 0.875, 0.2705], ["Si", 0.0, 0.0, 0.2318], ["Si", 0.25, 0.25, 0.2318], ["Si", 0.0, 0.5, 0.2318], ["Si", 0.25, 0.75, 0.2318], ["Si", 0.5, 0.0, 0.2318], ["Si", 0.75, 0.25, 0.2318], ["Si", 0.5, 0.5, 0.2318], ["Si", 0.75, 0.75, 0.2318], ["Si", 0.125, 0.375, 0.1932], ["Si", 0.375, 0.125, 0.1932], ["Si", 0.125, 0.875, 0.1932], ["Si", 0.375, 0.625, 0.1932], ["Si", 0.625, 0.375, 0.1932], ["Si", 0.875, 0.125, 0.1932], ["Si", 0.625, 0.875, 0.1932], ["Si", 0.875, 0.625, 0.1932], ["Si", 0.0, 0.25, 0.1545], ["Si", 0.25, 0.0, 0.1545], ["Si", 0.0, 0.75, 0.1545], ["Si", 0.25, 0.5, 0.1545], ["Si", 0.5, 0.25, 0.1545], ["Si", 0.75, 0.0, 0.1545], ["Si", 0.5, 0.75, 0.1545], ["Si", 0.75, 0.5, 0.1545], ["Si", 0.125, 0.125, 0.1159], ["Si", 0.375, 0.375, 0.1159], ["Si", 0.125, 0.625, 0.1159], ["Si", 0.375, 0.875, 0.1159], ["Si", 0.625, 0.125, 0.1159], ["Si", 0.875, 0.375, 0.1159], ["Si", 0.625, 0.625, 0.1159], ["Si", 0.875, 0.875, 0.1159], ["Si", 0.0078, 0.9951, 0.0771], ["Si", 0.2432, 0.2546, 0.0771], ["Si", 0.0069, 0.4983, 0.076], ["Si", 0.2515, 0.7461, 0.0768], ["Si", 0.501, 0.0017, 0.077], ["Si", 0.7542, 0.2451, 0.0779], ["Si", 0.4973, 0.5072, 0.0785], ["Si", 0.7489, 0.7478, 0.0783], ["Si", 0.1337, 0.3796, 0.0333], ["Si", 0.3673, 0.1286, 0.0407], ["Si", 0.1273, 0.8674, 0.0368], ["Si", 0.3739, 0.6233, 0.0382], ["Si", 0.6296, 0.3822, 0.0442], ["Si", 0.8855, 0.1212, 0.0394], ["Si", 0.6283, 0.8722, 0.0393], ["Si", 0.8733, 0.622, 0.0408], ["Si", 0.9792, 0.2672, 0.9992], ["Si", 0.2733, 0.9804, 0.0016], ["Si", 0.9777, 0.7552, 0.001], ["Si", 0.2725, 0.4364, 0.9808], ["Si", 0.4859, 0.2764, 0.0105], ["Si", 0.7856, 0.9686, 0.0048], ["Si", 0.4807, 0.7709, 0.0018], ["Si", 0.7704, 0.4765, 0.0033], ["O", 0.8304, 0.9316, 0.6506], ["P", 0.3965, 0.4729, 0.6317], ["Si", 0.2564, 0.658, 0.9231], ["O", 0.3898, 0.8884, 0.9947], ["P", 0.1616, 0.5806, 0.4502], ["Si", 0.7468, 0.552, 0.9173], ["P", 0.1951, 0.1688, 0.7017], ["O", 0.0485, 0.5265, 0.4264], ["O", 0.1203, 0.2664, 0.884], ["O", 0.8727, 0.0906, 0.4413], ["O", 0.8657, 0.3645, 0.9944], ["O", 0.2878, 0.963, 0.8871], ["O", 0.6718, 0.1194, 0.4774], ["O", 0.3062, 0.7463, 0.5667], ["O", 0.2386, 0.5224, 0.5512], ["O", 0.7495, 0.7353, 0.4318], ["P", 0.4152, 0.0932, 0.5386], ["O", 0.8885, 0.7135, 0.6208], ["Si", 0.7916, 0.0784, 0.8506], ["O", 0.0508, 0.8496, 0.6685], ["O", 0.5641, 0.3097, 0.8765], ["Si", 0.5689, 0.9803, 0.8865], ["P", 0.046, 0.7603, 0.7053], ["Si", 0.3693, 0.3634, 0.4483], ["O", 0.412, 0.8786, 0.6223], ["O", 0.8737, 0.622, 0.909], ["P", 0.7803, 0.1902, 0.4576], ["P", 0.1839, 0.2106, 0.7775], ["Si", 0.4023, 0.1102, 0.8235], ["O", 0.0175, 0.6699, 0.9651], ["O", 0.7477, 0.14, 0.6764], ["O", 0.257, 0.4775, 0.4529], ["O", 0.1504, 0.2958, 0.8118], ["O", 0.3546, 0.7096, 0.697], ["O", 0.3339, 0.3574, 0.613], ["O", 0.1221, 0.6404, 0.4849], ["P", 0.7854, 0.695, 0.5889], ["O", 0.2834, 0.5211, 0.6575], ["O", 0.8769, 0.3847, 0.3961], ["O", 0.2348, 0.7977, 0.9388], ["O", 0.4173, 0.2256, 0.5451], ["O", 0.0155, 0.4447, 0.9299], ["P", 0.2618, 0.8967, 0.8468], ["O", 0.6545, 0.1168, 0.7394], ["O", 0.7832, 0.225, 0.8627], ["O", 0.4456, 0.6218, 0.5303], ["O", 0.2669, 0.0606, 0.7104], ["O", 0.4934, 0.0161, 0.5673], ["O", 0.3018, 0.1481, 0.7852], ["Si", 0.6503, 0.1593, 0.7834], ["O", 0.5452, 0.0542, 0.9278], ["O", 0.2681, 0.4309, 0.8599], ["O", 0.4579, 0.0416, 0.4997], ["O", 0.4115, 0.3838, 0.988], ["Si", 0.2868, 0.8227, 0.6058], ["P", 0.9688, 0.1236, 0.7386], ["O", 0.6269, 0.471, 0.5383], ["O", 0.9116, 0.8963, 0.4013], ["O", 0.5322, 0.841, 0.8932], ["O", 0.5229, 0.2146, 0.6882], ["O", 0.0468, 0.0424, 0.5526], ["O", 0.7238, 0.5272, 0.9621], ["O", 0.2283, 0.7266, 0.6353], ["Si", 0.5202, 0.7102, 0.9147], ["P", 0.7969, 0.35, 0.7502], ["Si", 0.7279, 0.4927, 0.5711], ["O", 0.1299, 0.6272, 0.9006], ["Si", 0.0959, 0.3197, 0.9277], ["O", 0.6126, 0.0054, 0.6326], ["O", 0.7164, 0.9951, 0.8806], ["O", 0.3513, 0.881, 0.3986], ["O", 0.4584, 0.2387, 0.4571], ["P", 0.2601, 0.6568, 0.6732], ["O", 0.7391, 0.0392, 0.9645], ["O", 0.9103, 0.2534, 0.7459], ["O", 0.7101, 0.2362, 0.4205], ["O", 0.5105, 0.453, 0.6518], ["O", 0.8379, 0.5962, 0.5592], ["O", 0.7197, 0.2945, 0.7841], ["O", 0.06, 0.9466, 0.9067], ["O", 0.0923, 0.097, 0.4052], ["O", 0.9381, 0.815, 0.8597], ["O", 0.2223, 0.0234, 0.9593], ["O", 0.8923, 0.0158, 0.7392], ["O", 0.0814, 0.8054, 0.7423], ["O", 0.1889, 0.1656, 0.5953], ["O", 0.9365, 0.0491, 0.8555], ["O", 0.6892, 0.5955, 0.605], ["P", 0.6469, 0.1976, 0.702], ["O", 0.5163, 0.7601, 0.4358], ["P", 0.6403, 0.1266, 0.9501], ["O", 0.735, 0.0681, 0.8089], ["O", 0.2793, 0.0359, 0.5418], ["O", 0.3913, 0.6461, 0.9049], ["Si", 0.2928, 0.2201, 0.6242], ["O", 0.7088, 0.2287, 0.9282], ["O", 0.5241, 0.0237, 0.4281], ["O", 0.3982, 0.1202, 0.6278], ["O", 0.2516, 0.2639, 0.4342], ["O", 0.1263, 0.6422, 0.6913], ["O", 0.764, 0.4192, 0.8954], ["O", 0.0487, 0.1458, 0.7014], ["P", 0.6924, 0.3006, 0.8872], ["O", 0.8073, 0.1312, 0.6048], ["Si", 0.4813, 0.0061, 0.6136], ["O", 0.2687, 0.7639, 0.8492], ["O", 0.2199, 0.2432, 0.6656], ["Si", 0.5368, 0.5289, 0.5064], ["O", 0.3432, 0.9664, 0.8189], ["O", 0.5338, 0.73, 0.9604], ["O", 0.0707, 0.1221, 0.7727], ["O", 0.1908, 0.9356, 0.5987], ["Si", 0.7513, 0.0501, 0.6385], ["O", 0.9059, 0.7258, 0.6959], ["O", 0.0206, 0.2254, 0.9556], ["O", 0.7141, 0.3247, 0.7142], ["P", 0.1661, 0.046, 0.5706], ["O", 0.2276, 0.3403, 0.9475], ["O", 0.4997, 0.06, 0.8567], ["O", 0.1256, 0.9492, 0.8383], ["O", 0.631, 0.6145, 0.4801], ["O", 0.4094, 0.5706, 0.5984], ["O", 0.3163, 0.1992, 0.853], ["O", 0.8376, 0.2836, 0.4812], ["Si", 0.0094, 0.5935, 0.9251], ["Si", 0.8598, 0.2408, 0.5758], ["P", 0.3379, 0.6068, 0.5591], ["Si", 0.9084, 0.8096, 0.6557], ["O", 0.1954, 0.2732, 0.7373], ["O", 0.7364, 0.8124, 0.5759], ["O", 0.5746, 0.1867, 0.9828], ["O", 0.2624, 0.5706, 0.9611], ["O", 0.4235, 0.4049, 0.4065], ["O", 0.5131, 0.1705, 0.798], ["O", 0.4579, 0.4418, 0.4803], ["O", 0.7706, 0.3617, 0.5874], ["O", 0.2159, 0.6793, 0.4206], ["O", 0.6317, 0.6243, 0.9005], ["O", 0.8805, 0.8651, 0.9884], ["P", 0.6197, 0.6755, 0.4402], ["Si", 0.2004, 0.9326, 0.9236], ["P", 0.0085, 0.9267, 0.8645], ["O", 0.8424, 0.4729, 0.7555], ["Si", 0.5255, 0.1135, 0.4642], ["P", 0.2236, 0.307, 0.8539], ["O", 0.615, 0.5654, 0.4109]]}, "structure_after_r2scan": {"lattice_angstrom": [[10.88, 0.0, 0.0], [0.0, 10.88, 0.0], [0.0, 0.0, 35.199]], "sites_fractional": [["Si", 0.9456, 0.0437, 0.4006], ["Si", 0.2004, 0.2015, 0.3932], ["Si", 0.9853, 0.487, 0.3847], ["Si", 0.272, 0.7617, 0.3863], ["Si", 0.4657, 0.9728, 0.3873], ["Si", 0.7708, 0.2944, 0.3814], ["Si", 0.5012, 0.5026, 0.3816], ["Si", 0.7979, 0.7933, 0.3884], ["Si", 0.1269, 0.3662, 0.3518], ["Si", 0.3614, 0.1211, 0.3513], ["Si", 0.1349, 0.8554, 0.3441], ["Si", 0.3802, 0.6328, 0.3443], ["Si", 0.621, 0.38, 0.3432], ["Si", 0.8676, 0.1363, 0.346], ["Si", 0.6287, 0.8794, 0.3527], ["Si", 0.8772, 0.6327, 0.3492], ["Si", 0.0036, 0.2531, 0.3093], ["Si", 0.2477, 0.9994, 0.3095], ["Si", 0.9974, 0.7474, 0.3081], ["Si", 0.2492, 0.4968, 0.3108], ["Si", 0.4919, 0.2438, 0.3102], ["Si", 0.7458, 0.0013, 0.3101], ["Si", 0.5097, 0.757, 0.3091], ["Si", 0.7526, 0.507, 0.3087], ["Si", 0.125, 0.125, 0.2705], ["Si", 0.375, 0.375, 0.2705], ["Si", 0.125, 0.625, 0.2705], ["Si", 0.375, 0.875, 0.2705], ["Si", 0.625, 0.125, 0.2705], ["Si", 0.875, 0.375, 0.2705], ["Si", 0.625, 0.625, 0.2705], ["Si", 0.875, 0.875, 0.2705], ["Si", 0.0, 0.0, 0.2318], ["Si", 0.25, 0.25, 0.2318], ["Si", 0.0, 0.5, 0.2318], ["Si", 0.25, 0.75, 0.2318], ["Si", 0.5, 0.0, 0.2318], ["Si", 0.75, 0.25, 0.2318], ["Si", 0.5, 0.5, 0.2318], ["Si", 0.75, 0.75, 0.2318], ["Si", 0.125, 0.375, 0.1932], ["Si", 0.375, 0.125, 0.1932], ["Si", 0.125, 0.875, 0.1932], ["Si", 0.375, 0.625, 0.1932], ["Si", 0.625, 0.375, 0.1932], ["Si", 0.875, 0.125, 0.1932], ["Si", 0.625, 0.875, 0.1932], ["Si", 0.875, 0.625, 0.1932], ["Si", 0.0, 0.25, 0.1545], ["Si", 0.25, 0.0, 0.1545], ["Si", 0.0, 0.75, 0.1545], ["Si", 0.25, 0.5, 0.1545], ["Si", 0.5, 0.25, 0.1545], ["Si", 0.75, 0.0, 0.1545], ["Si", 0.5, 0.75, 0.1545], ["Si", 0.75, 0.5, 0.1545], ["Si", 0.125, 0.125, 0.1159], ["Si", 0.375, 0.375, 0.1159], ["Si", 0.125, 0.625, 0.1159], ["Si", 0.375, 0.875, 0.1159], ["Si", 0.625, 0.125, 0.1159], ["Si", 0.875, 0.375, 0.1159], ["Si", 0.625, 0.625, 0.1159], ["Si", 0.875, 0.875, 0.1159], ["Si", 0.0066, 0.9943, 0.0767], ["Si", 0.2432, 0.2532, 0.0768], ["Si", 0.0066, 0.497, 0.0759], ["Si", 0.2533, 0.744, 0.0763], ["Si", 0.5005, 0.0008, 0.0769], ["Si", 0.7532, 0.245, 0.0779], ["Si", 0.4956, 0.5089, 0.0783], ["Si", 0.7484, 0.7476, 0.0784], ["Si", 0.1279, 0.3737, 0.033], ["Si", 0.3646, 0.1241, 0.0399], ["Si", 0.1239, 0.863, 0.0363], ["Si", 0.3639, 0.6113, 0.0361], ["Si", 0.6253, 0.3797, 0.0442], ["Si", 0.8795, 0.1169, 0.0389], ["Si", 0.6228, 0.8674, 0.0388], ["Si", 0.8695, 0.6181, 0.0408], ["Si", 0.9735, 0.2622, 0.9992], ["Si", 0.2693, 0.9752, 0.0004], ["Si", 0.9719, 0.7511, 0.0007], ["Si", 0.2678, 0.4376, 0.9831], ["Si", 0.4819, 0.2737, 0.0101], ["Si", 0.7796, 0.9632, 0.0047], ["Si", 0.4728, 0.7642, 0.0025], ["Si", 0.7664, 0.4716, 0.0031], ["O", 0.7923, 0.9295, 0.6455], ["P", 0.372, 0.4803, 0.6307], ["Si", 0.2452, 0.6538, 0.9228], ["O", 0.3843, 0.8827, 0.9923], ["P", 0.1578, 0.5823, 0.4483], ["Si", 0.7373, 0.5465, 0.9171], ["P", 0.1788, 0.1765, 0.7008], ["O", 0.0395, 0.5542, 0.4226], ["O", 0.1166, 0.2651, 0.8844], ["O", 0.8675, 0.0826, 0.4393], ["O", 0.8615, 0.361, 0.9928], ["O", 0.2789, 0.9477, 0.8853], ["O", 0.665, 0.1175, 0.4759], ["O", 0.296, 0.7507, 0.5638], ["O", 0.2317, 0.5264, 0.5476], ["O", 0.7487, 0.7318, 0.4295], ["P", 0.3867, 0.1131, 0.5329], ["O", 0.854, 0.7111, 0.6161], ["Si", 0.7811, 0.0757, 0.8487], ["O", 0.0196, 0.857, 0.6585], ["O", 0.5554, 0.2946, 0.877], ["Si", 0.5605, 0.9752, 0.886], ["P", 0.0216, 0.7788, 0.6977], ["Si", 0.3594, 0.3669, 0.4451], ["O", 0.4042, 0.8876, 0.6186], ["O", 0.864, 0.6156, 0.9079], ["P", 0.7797, 0.1834, 0.4577], ["P", 0.1727, 0.2106, 0.7777], ["Si", 0.3888, 0.0985, 0.823], ["O", 0.0071, 0.6652, 0.9642], ["O", 0.7256, 0.1404, 0.6743], ["O", 0.2278, 0.4601, 0.4492], ["O", 0.1466, 0.2976, 0.8117], ["O", 0.3346, 0.7126, 0.695], ["O", 0.3116, 0.3658, 0.611], ["O", 0.1256, 0.6463, 0.4829], ["P", 0.7547, 0.6894, 0.5834], ["O", 0.2546, 0.5328, 0.6535], ["O", 0.8766, 0.3892, 0.3962], ["O", 0.2174, 0.7929, 0.9383], ["O", 0.3967, 0.2446, 0.5402], ["O", 0.0063, 0.4395, 0.9289], ["P", 0.2494, 0.8855, 0.8449], ["O", 0.6329, 0.1153, 0.7377], ["O", 0.7753, 0.2222, 0.8607], ["O", 0.442, 0.6258, 0.5304], ["O", 0.2457, 0.0634, 0.7063], ["O", 0.4539, 0.0282, 0.562], ["O", 0.2822, 0.1344, 0.7847], ["Si", 0.6332, 0.1547, 0.7822], ["O", 0.538, 0.054, 0.9264], ["O", 0.2723, 0.4232, 0.86], ["O", 0.4343, 0.0613, 0.4946], ["O", 0.4075, 0.3775, 0.9863], ["Si", 0.2784, 0.8327, 0.6018], ["P", 0.9504, 0.141, 0.7381], ["O", 0.6146, 0.4614, 0.5308], ["O", 0.9102, 0.894, 0.3975], ["O", 0.5276, 0.8362, 0.8941], ["O", 0.5031, 0.2148, 0.686], ["O", 0.0218, 0.0505, 0.5524], ["O", 0.7177, 0.522, 0.962], ["O", 0.2155, 0.7438, 0.6326], ["Si", 0.5108, 0.7051, 0.9152], ["P", 0.7709, 0.3557, 0.7494], ["Si", 0.7127, 0.4855, 0.5642], ["O", 0.1201, 0.6215, 0.8997], ["Si", 0.0911, 0.3173, 0.9288], ["O", 0.5974, 0.0342, 0.6215], ["O", 0.707, 0.9919, 0.8785], ["O", 0.3473, 0.8849, 0.3973], ["O", 0.4707, 0.26, 0.4543], ["P", 0.239, 0.6687, 0.67], ["O", 0.7299, 0.0294, 0.9637], ["O", 0.8948, 0.2724, 0.7452], ["O", 0.7143, 0.2395, 0.4211], ["O", 0.481, 0.4592, 0.6532], ["O", 0.8164, 0.5961, 0.5537], ["O", 0.6981, 0.2923, 0.7824], ["O", 0.0522, 0.9504, 0.9051], ["O", 0.0898, 0.0945, 0.4025], ["O", 0.9305, 0.8116, 0.8598], ["O", 0.219, 0.0197, 0.9577], ["O", 0.8699, 0.0362, 0.7371], ["O", 0.0592, 0.8366, 0.7328], ["O", 0.17, 0.1748, 0.5929], ["O", 0.9263, 0.0449, 0.8525], ["O", 0.6637, 0.5835, 0.5981], ["P", 0.6257, 0.1963, 0.7007], ["O", 0.5184, 0.7703, 0.43], ["P", 0.6351, 0.1211, 0.9496], ["O", 0.7229, 0.0669, 0.8068], ["O", 0.2469, 0.0647, 0.5338], ["O", 0.3793, 0.6497, 0.9037], ["Si", 0.2706, 0.2287, 0.6228], ["O", 0.709, 0.2181, 0.9269], ["O", 0.5168, 0.0361, 0.4254], ["O", 0.3762, 0.129, 0.6256], ["O", 0.2595, 0.2495, 0.4323], ["O", 0.1028, 0.6592, 0.6864], ["O", 0.7516, 0.4138, 0.8949], ["O", 0.0315, 0.1635, 0.7011], ["P", 0.6844, 0.2928, 0.8871], ["O", 0.813, 0.141, 0.6056], ["Si", 0.4603, 0.0208, 0.6083], ["O", 0.251, 0.7526, 0.8447], ["O", 0.2016, 0.2527, 0.6646], ["Si", 0.5229, 0.5351, 0.5027], ["O", 0.3324, 0.9548, 0.8171], ["O", 0.5251, 0.7216, 0.9607], ["O", 0.051, 0.1343, 0.772], ["O", 0.188, 0.9472, 0.592], ["Si", 0.7342, 0.061, 0.6347], ["O", 0.8825, 0.736, 0.6909], ["O", 0.0147, 0.2202, 0.9554], ["O", 0.694, 0.3225, 0.7127], ["P", 0.1462, 0.059, 0.5667], ["O", 0.2206, 0.3409, 0.9487], ["O", 0.4883, 0.0482, 0.8552], ["O", 0.1155, 0.9448, 0.8368], ["O", 0.6175, 0.6252, 0.478], ["O", 0.3932, 0.5765, 0.5977], ["O", 0.3053, 0.1888, 0.8523], ["O", 0.8421, 0.2684, 0.483], ["Si", 0.9997, 0.588, 0.9244], ["Si", 0.8804, 0.2613, 0.5849], ["P", 0.329, 0.6111, 0.5573], ["Si", 0.8763, 0.8118, 0.6495], ["O", 0.1893, 0.2745, 0.7374], ["O", 0.7009, 0.804, 0.5701], ["O", 0.5717, 0.1869, 0.9815], ["O", 0.2545, 0.5669, 0.96], ["O", 0.4047, 0.4159, 0.4029], ["O", 0.4955, 0.1623, 0.7966], ["O", 0.4342, 0.4632, 0.4755], ["O", 0.7604, 0.3566, 0.5799], ["O", 0.2357, 0.6713, 0.4206], ["O", 0.6201, 0.6166, 0.9006], ["O", 0.8753, 0.8611, 0.9875], ["P", 0.6156, 0.6802, 0.4373], ["Si", 0.1913, 0.9283, 0.9226], ["P", 0.9993, 0.9247, 0.8636], ["O", 0.8027, 0.4832, 0.754], ["Si", 0.5198, 0.1259, 0.4615], ["P", 0.2201, 0.3023, 0.8548], ["O", 0.6066, 0.5655, 0.4099]]}, "definitions": "The barrier for holes is the channel's valence edge less the insulator's, and that for electrons is the insulator's conduction edge less the channel's. By our own rule, the glass's valence edge passes over one filled level for every 20 anions, which in oxides usually puts it 0.2 to 0.7 eV under the highest, and with nitrogen can put it further. Its conduction edge passes over up to as many empty levels that are spread over fewer than ten atoms.", "run_times": ["r²SCAN and HSE06 on the channel's crystal in our DFT code (8 atoms): 26 s on 16 vCPUs (Intel Xeon).", "melt, quench and vibrations of the glass with PET-MAD, 6 runs (117 atoms): 1,514 to 3,008 s each on 4 vCPUs (AMD EPYC, Intel Xeon).", "r²SCAN relaxation of the glass in our DFT code, 6 runs (117 atoms): 183 to 1,057 s each on 16 vCPUs (AMD EPYC).", "levels of the glass in our DFT code, once with HSE06 and twice with dielectric-dependent PBE0, 6 runs (117 atoms): 254 to 480 s each on 16 vCPUs (AMD EPYC).", "melt and quench of the insulator on the channel with PET-MAD, 10 runs (234 atoms): 534 to 1,705 s each on 16 vCPUs (AMD EPYC, Intel Xeon).", "r²SCAN relaxation of the stack in our DFT code, 10 runs (234 atoms): 142 to 452 s each on 16 vCPUs (AMD EPYC, Intel Xeon)."]}